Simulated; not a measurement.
{"formula": "K2CeCu2S4", "space_group": "C2/m", "property": "electric field gradients and quadrupole couplings", "method": {"name": "r²SCAN", "program": "dft", "known_error": "In our tests on 74 crystals, 83 quadrupole couplings of various elements lay typically 10% from the measured ones, and within 25% four times in five, though small ones can be far off."}, "notes": ["The gradients are for atoms at rest. Vzz is the tensor's principal value of largest size. A coupling is the size of eQVzz/h, for the isotope's tabulated quadrupole moment Q (Stone, IAEA, INDC(NDS)-0833, 2021). A site's number counts its element's sites in the structure's order.", "Spin–orbit coupling is left out, which can move the gradients at and beside Ce. In our tests it moved some heavy elements' by next to nothing, and Bi's in Bi₂Se₃ by over half.", "The remaining notes are on the crystal's structure and ground state.", "r²SCAN leaves the 4f electron of trivalent Ce at the Fermi level, which can make an insulator a metal. A partly filled 4f shell has several states in r²SCAN, and a calculation can end in one that is up to 0.1 eV per atom above the lowest.", "r²SCAN puts Cu's and Ag's filled d levels too high, so such a compound's gap is typically 0.6 to 1.1 eV too narrow, and can close."], "caution": "Some of these results are doubtful; see the notes after them.", "values": {"sites": {"K": {"Vzz_1e21_V_per_m2": -0.94, "asymmetry": 0.27, "isotope": "39K", "quadrupole_coupling_size_MHz": 1.37, "highest_NQR_line_MHz": 0.694}, "Ce": {"Vzz_1e21_V_per_m2": null}, "Cu": {"Vzz_1e21_V_per_m2": -1.11, "asymmetry": 0.89, "Vzz_axis": "along b", "isotope": "63Cu", "quadrupole_coupling_size_MHz": 5.92, "highest_NQR_line_MHz": 3.33}, "S1": {"Vzz_1e21_V_per_m2": -4.71, "asymmetry": 0.05, "isotope": "33S", "quadrupole_coupling_size_MHz": 7.91, "highest_NQR_line_MHz": 3.96}, "S2": {"Vzz_1e21_V_per_m2": 4.1, "asymmetry": 0.04, "isotope": "33S", "quadrupole_coupling_size_MHz": 6.88, "highest_NQR_line_MHz": 3.44}}}, "structure": {"cell": {"a": 14.415, "b": 3.968, "c": 7.553, "beta": 110.12}, "sites": [["K", "4i", 0.1363, 0, 0.563], ["Ce", "2a", 0, 0, 0], ["Cu", "4i", 0.3202, 0, 0.0141], ["S", "4i", 0.2014, 0, 0.1705], ["S", "4i", 0.4778, 0, 0.2353]], "relaxed_in": "r²SCAN", "starting_structure": "a calculated one from the Materials Project"}, "ground_state": {"method": "r²SCAN", "program": "dft", "energy_above_hull_meV_per_atom": 0, "magnetic_order": "none"}, "notes_on_the_results": {"notes": ["In 10²¹ V/m², Vzz comes out as +6.98 (asymmetry 0.37) at Ce. That isn't given as a value, since the f shell may be partly filled, and this calculation can't be relied on for which of its orbitals are filled.", "By Löwdin's projections, Cu's d orbitals hold 9.76 electrons, and dxy + dx²−y² − (dxz + dyz)/2 − dz² is −0.02, with z along the axis of Vzz. These counts move charge from anions to cations, so they compare only between sites with like neighbours, and to about 0.03 electron. A positive imbalance makes Vzz more positive, but uneven p orbitals, which aren't counted, often outweigh it.", "Where the asymmetry is near 1, Vzz's sign and axis say little.", "The remaining notes are on the crystal's structure and ground state.", "Its Ce comes out tetravalent, with no moment, which is doubtful in a compound without N, O, F or Cl: in our tests Ce was trivalent in all 30 such compounds that had a gap and a measured structure, though most of their formulas ask for that. So the real crystal, if it exists, may have moments on Ce, and then a narrower gap or none, whatever the method's usual error."]}, "run_times": {"this_property": ["r²SCAN single point with electric field gradients (9 atoms, 200 k-points): 54 s on 4 vCPUs (Intel Xeon).", "r²SCAN single point (9 atoms, 200 k-points): 72 s on 4 vCPUs (Intel Xeon).", "Together these used 8.4 vCPU-minutes."]}}